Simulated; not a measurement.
{"formula": "Y3RuGa", "space_group": "Fmmm", "property": "plasma frequency and Fermi velocity", "method": {"name": "r²SCAN", "program": "The DFT code and BoltzTraP2 26.3.1", "known_error": "In our tests on 28 metals, its plasma frequencies missed the measured ones by 13% in the median and were mostly too high, most of all in the magnets Fe and FeSn, at 1.7 and 2.6 times the measured."}, "notes": ["BoltzTraP2 interpolated the bands from 405 irreducible k-points. The sums over the Fermi surface are at 300 K, without spin–orbit coupling. The plasma frequency is Drude's, unscreened. All electrons are taken to have one mean free path λ, which isn't calculated. Correlations that make electrons heavier are left out."], "values": {"plasma_frequency_eV": 2.91, "rms_fermi_velocity_1e5_m_per_s": 3.97, "resistivity_times_mean_free_path_1e-16_ohm_m2": 24.2, "lowest_plasma_frequency_eV": 2.72, "highest_plasma_frequency_eV": 3.0, "resistivity_times_mean_free_path_along_best_axis_1e-16_ohm_m2": 22.7, "resistivity_times_mean_free_path_along_worst_axis_1e-16_ohm_m2": 26.6}, "structure": {"cell": {"a": 6.437, "b": 9.391, "c": 15.757}, "sites": [["Y", "8i", 0, 0, 0.1957], ["Y", "16m", 0, 0.186, 0.3944], ["Ru", "8f", 0.25, 0.25, 0.25], ["Ga", "8g", 0.1912, 0, 0]], "relaxed_in": "r²SCAN", "starting_structure": "a calculated one from the Alexandria database"}, "ground_state": {"method": "r²SCAN", "program": "dft", "energy_above_hull_meV_per_atom": 46, "magnetic_order": "none"}, "notes_on_the_results": {"notes": ["The plasma frequency is 3.00 eV along c, 2.99 along b and 2.72 along a, with a root mean square of 2.91. On their own k-mesh, these sums have 0.49 states per eV and atom at the Fermi level.", "The resistivity times λ is 22.7 × 10⁻¹⁶ Ω m² along c, 23.6 along b and 26.6 along a, with a harmonic mean of 24.2."]}, "run_times": {"this_property": ["r²SCAN single point with band energies, 5 runs (10 atoms, 192 k-points): from 9 s (bands at 66 k-points) to 22 s (bands at 320 k-points) on 16 vCPUs (AMD EPYC), summing to 83 s.", "BoltzTraP2, band interpolation and Boltzmann transport, 3 runs (10 atoms, 6 bands): from 3 s (66 irreducible k-points) to 4 s (405 irreducible k-points) on 4 vCPUs (AMD EPYC), summing to 11 s.", "Together these used 23 vCPU-minutes."]}}